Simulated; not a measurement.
{"formula": "Co(C10H14N4)2(NO3)2·2H2O", "space_group": "P-1", "property": "a calculation that gave no result", "of": {"calculation": "a calculation of field gradients", "settings": {"element": "Co", "spin_orbit": false}}, "method": {"name": "a calculation of field gradients, for the crystal as relaxed in r²SCAN+rVV10", "program": "dft"}, "notes": ["The remaining notes are on the crystal's structure and ground state.", "Without a U, the gap in r²SCAN+rVV10 of a compound with moments on an open d shell can be several times too narrow.", "r²SCAN+rVV10 can choose the wrong magnetic order, or give one to a crystal that really has none."], "caution": "The crystal's structure or ground state is in some doubt; see the notes after the results.", "structure": {"cell": {"a": 8.536, "b": 8.427, "c": 9.419, "alpha": 103.2, "beta": 97.06, "gamma": 100.38}, "sites": [["Co", "1a", 0, 0, 0], ["C", "2i", 0.064, 0.6576, 0.7929], ["C", "2i", 0.1292, 0.5259, 0.8139], ["C", "2i", 0.1751, 0.7212, 0.0223], ["C", "2i", 0.2568, 0.1542, 0.2764], ["C", "2i", 0.2797, 0.4686, 0.0416], ["C", "2i", 0.3761, 0.1082, 0.087], ["C", "2i", 0.4376, 0.5513, 0.4854], ["C", "2i", 0.4634, 0.5231, 0.0696], ["C", "2i", 0.4894, 0.2628, 0.4839], ["C", "2i", 0.4951, 0.1646, 0.2093], ["O", "2i", 0.0312, 0.1885, 0.5117], ["O", "2i", 0.078, 0.0914, 0.82], ["O", "2i", 0.1659, 0.8321, 0.3642], ["O", "2i", 0.2154, 0.9207, 0.6037], ["N", "2i", 0.093, 0.7794, 0.9243], ["N", "2i", 0.1161, 0.8547, 0.4859], ["N", "2i", 0.1991, 0.5687, 0.9608], ["N", "2i", 0.2277, 0.102, 0.1302], ["N", "2i", 0.4164, 0.1925, 0.3287], ["H", "2i", 0.0005, 0.6726, 0.6922], ["H", "2i", -0.0021, 0.1308, 0.761], ["H", "2i", 0.1265, 0.0217, 0.7464], ["H", "2i", 0.1293, 0.4075, 0.7398], ["H", "2i", 0.1674, 0.1614, 0.3479], ["H", "2i", 0.2172, 0.7834, 0.1377], ["H", "2i", 0.2396, 0.339, 0.9778], ["H", "2i", 0.2337, 0.4792, 0.1458], ["H", "2i", 0.3428, 0.533, 0.5525], ["H", "2i", 0.3773, 0.508, 0.3698], ["H", "2i", 0.3872, 0.0717, 0.972], ["H", "2i", 0.3749, 0.8129, 0.7769], ["H", "2i", 0.3932, 0.2406, 0.5482], ["H", "2i", 0.4192, 0.8055, 0.4886], ["H", "2i", 0.4892, 0.5371, 0.8482], ["H", "2i", 0.4994, 0.6582, 0.1187]], "relaxed_in": "r²SCAN+rVV10", "starting_structure": "a measured one from the Crystallography Open Database"}, "ground_state": {"method": "r²SCAN+rVV10", "program": "dft", "energy_above_hull_meV_per_atom": 274, "magnetic_order": "ferromagnetic", "kind_of_order_is_decided_in_this_method": false}, "notes_on_the_results": {"notes": ["The electrons settled in another state when they were calculated again.", "The remaining notes are on the crystal's structure and ground state.", "Its volume ends 6% smaller than in the measured structure from which it began. The calculation leaves out thermal and zero-point expansion.", "The magnetic order is undecided, since the lowest states are too close to rank with confidence. The spins lie 8.4 Å or more apart and hardly couple, so they would be paramagnetic at all but the lowest temperatures.", "With one of its ions in another spin state, the crystal lies lower than in the state to which the values belong."]}, "run_times": {"this_calculation": ["r²SCAN+rVV10 single point with electric field gradients, 2 runs (71 atoms, 72 k-points, spin-polarised): 2.7 to 4.9 min each on 16 vCPUs (AMD EPYC)."]}}